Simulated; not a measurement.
{"formula": "La6SbAs3P2", "space_group": "C2/m", "property": "orbital make-up of the electronic states", "method": {"name": "r²SCAN+rVV10, with Löwdin's projections of the states", "program": "our DFT code", "known_error": "In our tests on 61 crystals, our DFT code and VASP agreed within 0.05 eV on a centre and 1 point on a share nine times in ten, but another choice of orbitals often changes a share by 10 to 60% of itself, and typically moves a centre by 0.1 eV, or by 0.3 for an early metal's d and 0.7 for a metal's p."}, "notes": ["Our DFT code projects the states on free atoms' orbitals, made orthogonal by Löwdin's method, and our own script averages over energy, so counts and shares are approximate.", "A shell's centre is the mean energy of the middle 80% of its filled states, over all its element's atoms, and its marks are the means around their 10% and 90% points. Its count includes its share of the bonds, so a formally empty shell has one too.", "Energies are from the Fermi level, and states are counted down to −12 eV, or −17 for La 5d, Sb 5s, Sb 5p, As 4s, As 4p and P 3p. A shell may have gaps between its marks, so its centre is a mean and needn't be a level. Weight in a distant band can pull a mark far out, and the centre too.", "Densities of states are of both spins, and are converged to about 5%, except beside narrow peaks and in dips. Those at the Fermi level are averaged over about 0.1 eV, so beside a steep edge they take in its tail.", "The rest of the states lies in shells that aren't named, such as most elements' outer s, or in no orbital, as between the atoms. Most metals' empty p shells aren't projected on, so their neighbours' counts and shares take in part of that weight.", "The d shell of La is wide enough to take in part of the neighbours' states, so its weight in the filled states and at the Fermi level can be too high.", "The f shell of La is empty in the free atom, so its count is mixed in from other states, and its weight in the filled states and at the Fermi level depends much on the projection.", "These states are calculated without spin–orbit coupling, which would split Sb 5p."], "caution": "The crystal's structure or ground state is in some doubt; see the notes after the results.", "values": {"filled_shells": {"La 5d": {"electrons_per_atom": 1.9, "centre_eV": null, "lower_mark_eV": null, "upper_mark_eV": -0.9}, "La 4f": {"electrons_per_atom": 0.2, "centre_eV": -1.2, "lower_mark_eV": -4.1, "upper_mark_eV": -0.5}, "Sb 5s": {"electrons_per_atom": 1.5, "centre_eV": -8.27, "lower_mark_eV": -9.1, "upper_mark_eV": -7.9}, "Sb 5p": {"electrons_per_atom": 3.8, "centre_eV": -1.48, "lower_mark_eV": -4.0, "upper_mark_eV": -0.6}, "As 4s": {"electrons_per_atom": 1.6, "centre_eV": -9.62, "lower_mark_eV": -10.4, "upper_mark_eV": -9.2}, "As 4p": {"electrons_per_atom": 3.9, "centre_eV": -1.63, "lower_mark_eV": -3.4, "upper_mark_eV": -0.8}, "P 3p": {"electrons_per_atom": 4.0, "centre_eV": -1.68, "lower_mark_eV": -3.0, "upper_mark_eV": -0.9}}, "states_at_the_fermi_level_per_eV_per_atom": 0.039, "mean_states_per_eV_per_atom_in_ranges_from_the_fermi_level": {"−1.5 to 0 eV": 0.92, "−0.3 to 0 eV": 0.076, "0 to 0.3 eV": 0.048, "0 to 1.5 eV": 0.23}, "shares_at_the_fermi_level_percent": {"La 5d": 42, "As 4p": 20, "Sb 5p": 17, "La 4f": 11, "P 3p": 8, "the rest": 2}, "states_at_the_fermi_level_per_eV_per_atom_of_its_element": {"La 5d": 0.032, "La 4f": 0.008, "Sb 5s": 0.0, "Sb 5p": 0.08, "As 4s": 0.0, "As 4p": 0.031, "P 3p": 0.018}}, "structure": {"cell": {"a": 19.084, "b": 4.376, "c": 8.775, "beta": 103.19}, "sites": [["La", "4i", 0.1687, 0, 0.5803], ["La", "4i", 0.1714, 0, 0.0903], ["La", "4i", 0.4979, 0, 0.7378], ["Sb", "2a", 0, 0, 0], ["As", "2c", 0, 0, 0.5], ["As", "4i", 0.3344, 0, 0.1684], ["P", "4i", 0.332, 0, 0.6643]], "relaxed_in": "r²SCAN+rVV10", "starting_structure": "a calculated one from the Alexandria database"}, "ground_state": {"method": "r²SCAN+rVV10", "program": "our DFT code", "energy_above_hull_meV_per_atom": 25, "magnetic_order": "none"}, "notes_on_the_results": {"notes": ["Part of La 5d lies far down, among the s bands, which pull its lower mark down to −8.4 eV, and can pull its centre too, which comes out at −2.24 eV, so neither is given as a value.", "Within 1.5 eV of the Fermi level the density of states, per eV and atom and averaged over about 0.1 eV, is highest (2.47) at −1.40 eV. It stays above half of that from −1.88 to −1.07 eV, which reaches beyond those 1.5 eV. Within 1.5 eV of the Fermi level it is lowest (0.028) at +0.05 eV.", "The remaining notes are on the crystal's structure and ground state.", "The ground state's bands, in r²SCAN+rVV10, touch or overlap only slightly, and that functional can close a real gap."]}, "run_times": {"this_property": ["Our DFT code, r²SCAN+rVV10 single point with density of states (12 atoms, 256 k-points, 2,048-point k-mesh for the density of states): 1.9 min on 16 vCPUs (AMD EPYC)."]}}